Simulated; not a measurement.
{"formula": "Ca2LuBiO6", "space_group": "P2_1/c", "property": "Bader charges", "method": {"name": "r²SCAN, with Bader's analysis of the density", "program": "our DFT code", "known_error": "In our tests on over 100 crystals, our DFT code's and VASP's mean charges of an element differed by 0.01 e in the median, and by about 0.3 e at most, in perchlorates, where our DFT code's match a calculation with all the electrons."}, "notes": ["A Bader charge is not an oxidation state: in a salt it's usually smaller, and in an alloy it also counts how the atoms share the space.", "Our own script averages the atoms' charges, and gives any maximum of the density on a bond between two like atoms of a non-metal or metalloid to those atoms.", "The values leave out spin–orbit coupling.", "The remaining notes are on the crystal's structure and ground state.", "The gap in r²SCAN is typically 20 to 30% too narrow, by our tests.", "With spin–orbit coupling a gap in r²SCAN is usually too narrow, so it needn't be nearer the real one than the gap without."], "values": {"mean_charges_e": {"Ca": 1.6, "Lu": 2.2, "Bi": 2.6, "O": -1.33}, "mean_basin_volumes_Å3": {"Ca": 12.0, "Lu": 11.6, "Bi": 12.3, "O": 14.5}}, "structure": {"cell": {"a": 5.646, "b": 5.868, "c": 9.903, "beta": 124.72}, "sites": [["Ca", "4e", 0.2654, 0.0557, 0.7494], ["Lu", "2a", 0, 0, 0], ["Bi", "2d", 0.5, 0, 0.5], ["O", "4e", 0.138, 0.052, 0.2565], ["O", "4e", 0.2605, 0.6926, 0.0607], ["O", "4e", 0.3774, 0.2031, 0.0645]], "relaxed_in": "r²SCAN", "starting_structure": "a calculated one from the Open Quantum Materials Database"}, "ground_state": {"method": "r²SCAN", "program": "our DFT code", "energy_above_hull_meV_per_atom": 0, "magnetic_order": "none"}, "run_times": {"this_property": ["Our DFT code, r²SCAN single point with Bader charges (20 atoms, 150 k-points): 23 s on 16 vCPUs (Intel Xeon)."]}}